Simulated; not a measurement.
{"formula": "WSe2", "space_group": "P6_3/mmc", "property": "a dopant's or impurity's charge states, levels and formation energy", "of": {"defect": "Ca on W's site"}, "series": ["Guests on W's site in WSe2 (P6_3/mmc)", "Ca on W's site in different crystals"], "results": {"r²SCAN+rVV10": {"method": {"name": "r²SCAN+rVV10 supercell at one k-point, searched from several starting structures in PBEsol, corrected for its size, and set against HSE06's band edges, with the energies of the states that are stable or nearly so from a larger supercell of 114 atoms at four k-points", "program": "VASP 6.6.1 for the supercells and the alignment of the band edges, and our DFT code for the host's permittivities, gap in HSE06 and competing phases, with our own scripts for the search, the relaxations and the size correction", "known_error": "As it's run here, against 16 measured levels of s and p elements on a site (12 in Si or Ge), this method was 0.09 eV off on average, or 7% of the gap (34% at worst), where guessing mid-gap is 31% off. That passed our mark. It gave no value for 2 more. The tests of the method as it's run here weren't blind: the calculation, and our rules for which values count, were refined after results on those cases had been seen, though nothing was fitted to them. Formation energies were checked only for 8 interstitial 3d metals in Si, and were 0.43 eV (16%) from measured ones on average, and mostly too low.", "formation_energies": "They are VASP's, all lowered by 0.04 eV, which is our DFT code's difference from it on single points at a charge of −1, each with its own elements. That is because VASP's PAW files here are lighter."}, "values": {"host_band_gap_in_HSE06_eV": 1.5, "stable_charges": [0, -1, -2, -3], "transition_levels": [{"charges": "0/-1", "above_valence_band_eV": 0.3, "below_conduction_band_eV": 1.2}, {"charges": "-1/-2", "above_valence_band_eV": 0.94, "below_conduction_band_eV": 0.56}, {"charges": "-2/-3", "above_valence_band_eV": 1.25, "below_conduction_band_eV": 0.25}], "formation_energy_with_fermi_level_at_valence_band_top_eV": {"+1": 4.57, "0": 4.38, "-1": 4.67, "-2": 5.62, "-3": 6.87, "-4": 8.61}, "formation_energy_with_fermi_level_in_mid_gap_eV": 3.92, "growth_for_these_energies": {"favours_the_defect": "most", "chemical_potentials_from_elements_at_0_K_eV": {"Ca": -4.65, "W": -1.83}, "in_equilibrium_with": ["elemental Se", "solid CaSe from the Materials Project"]}, "unpaired_electrons": {"0": null, "-1": null, "-2": null, "-3": 1}, "capture_of_a_carrier": {"charge_before": -2, "captures": "hole", "zero_phonon_line_eV": 0.94, "relaxation_energy_eV": 0.04, "mean_phonon_energy_meV": null, "huang_rhys_factor": null, "classical_barrier_to_nonradiative_capture_eV": null, "emission_peak_if_radiative_eV": 0.9, "emission_width_at_300_K_eV": 0.11}}, "bader_charges": {"method": "Bader's partition of r²SCAN+rVV10's density in our DFT code, on VASP's structures and spins, in units of e. They are usually much smaller than formal charges.", "by_the_cell's_charge": {"0": {"guest": 1.3, "atom_that_it_replaces": 1.18, "nearest_neighbours": [{"element": "Se", "count": 6, "mean_charge": -0.67, "in_the_perfect_crystal": -0.59}]}, "−1": {"guest": 1.29, "atom_that_it_replaces": 1.18, "nearest_neighbours": [{"element": "Se", "count": 6, "mean_charge": -0.71, "in_the_perfect_crystal": -0.59}]}, "−2": {"guest": 1.28, "atom_that_it_replaces": 1.18, "nearest_neighbours": [{"element": "Se", "count": 6, "mean_charge": -0.74, "in_the_perfect_crystal": -0.59}]}, "−3": {"guest": 1.26, "atom_that_it_replaces": 1.18, "nearest_neighbours": [{"element": "Se", "count": 6, "mean_charge": -0.77, "in_the_perfect_crystal": -0.59}]}}}, "second_code": {"method": "Our DFT code repeated the stable states in r²SCAN+rVV10 as single points on VASP's structures and spins, with its own PAW files and its own energies of the elements. It then searched each for a lower electronic state, with the spin free and the atoms held. The structures, the band edges, any change in a larger supercell and any hydrogen-like estimate are taken from the first calculation, so those aren't checked.", "levels_above_valence_band": {"(0/−1)": {"VASP_eV": 0.3, "dft_eV": 0.28, "difference_as_percent_of_the_gap": -0.9}, "(−1/−2)": {"VASP_eV": 0.94, "dft_eV": 0.96, "difference_as_percent_of_the_gap": 0.9}, "(−2/−3)": {"VASP_eV": 1.25, "dft_eV": 1.26, "difference_as_percent_of_the_gap": 0.6}}, "formation_energy_from_the_elements_in_mid_gap": {"VASP_eV": 1.15, "dft_eV": 1.11, "difference_as_percent": -3.6}, "search_by_charge": {"0": "It found no state more than 0.05 eV lower.", "−1": "It found no state more than 0.05 eV lower.", "−2": "It found no state more than 0.05 eV lower.", "−3": "It found no state more than 0.05 eV lower."}}, "g0w0": {"method": "Our DFT code ran G₀W₀ from r²SCAN, without spin–orbit coupling, on the host's own cell, with a k-mesh of 5×5×2, and on the defect's closed shells, with the supercell's 54 sites and one k-point. A closed shell's quasiparticle gives the level with the atoms held, and our own code corrects that for the cell's size, taking its charge as a point. It also adds the change that treating the layers as dielectric slabs makes to r²SCAN+rVV10's level in that cell. VASP's energy of the relaxation that follows is added where an electron leaves, and subtracted where one arrives. A level that takes several electrons at once is the mean of its steps. These levels weren't converged in the cell's size or checked against measurements, and a d or f level can depend strongly on the functional from which G₀W₀ starts.", "host's_gap_eV": 1.48, "levels": {"(0/−1)": {"r²SCAN+rVV10's_level_as_percent_of_HSE06's_gap": 20, "G₀W₀'s_level_above_its_valence_band_eV": 0.27, "as_percent_of_its_gap": 18, "steps": [{"from_charge": 0, "to_charge": -1, "G₀W₀'s_level_with_the_atoms_held_eV": 0.43, "r²SCAN+rVV10's_relaxation_energy_eV": 0.06, "change_in_a_larger_supercell_eV": -0.1}]}}}}, "HSE06": {"method": {"name": "HSE06 supercell at one k-point, with the atoms relaxed from where r²SCAN+rVV10 left them after a search in PBEsol, and corrected for its size, with r²SCAN+rVV10's changes of energy in a larger supercell of 114 atoms at four k-points", "program": "Our DFT code, after the semilocal runs in VASP 6.6.1, with our own scripts for the search, the relaxations and the size correction", "known_error": "As it's run here, against 18 measured levels of s and p elements on a site (13 in Si or Ge), this method was 0.08 eV off on average, or 9% of the gap (36% at worst), and mostly too high, where guessing mid-gap is 32% off. That passed our mark. The tests of the method as it's run here weren't blind: the calculation, and our rules for which values count, were refined after results on those cases had been seen, though nothing was fitted to them."}, "values": {"host_band_gap_eV": 1.51, "stable_charges": [0, -1, -2, -3], "transition_levels": [{"charges": "0/-1", "above_valence_band_eV": 0.21, "below_conduction_band_eV": 1.31}, {"charges": "-1/-2", "above_valence_band_eV": 0.91, "below_conduction_band_eV": 0.6}, {"charges": "-2/-3", "above_valence_band_eV": 1.22, "below_conduction_band_eV": 0.3}], "capture_of_a_carrier": {"charge_before": -2, "captures": "hole", "zero_phonon_line_eV": 0.91, "relaxation_energy_eV": 0.03, "mean_phonon_energy_meV": null, "huang_rhys_factor": null, "classical_barrier_to_nonradiative_capture_eV": null, "emission_peak_if_radiative_eV": 0.88, "emission_width_at_300_K_eV": 0.09}}}, "DD-RSH-CAM": {"method": {"name": "DD-RSH-CAM supercell at one k-point, with the atoms relaxed from where r²SCAN+rVV10 left them after a search in PBEsol, and corrected for its size, with r²SCAN+rVV10's changes of energy in a larger supercell of 114 atoms at four k-points", "program": "Our DFT code, after the semilocal runs in VASP 6.6.1, with our own scripts for the search, the relaxations and the size correction", "known_error": "As it's run here, against 16 measured levels of s and p elements on a site (13 in Si or Ge), this method was 0.10 eV off on average, or 10% of the gap (42% at worst), and mostly too high, where guessing mid-gap is 31% off. That passed our mark. It gave no value for 2 more. The tests of the method as it's run here weren't blind: the calculation, and our rules for which values count, were refined after results on those cases had been seen, though nothing was fitted to them."}, "values": {"host_band_gap_eV": 1.51, "stable_charges": [0, -1, -2, -3], "transition_levels": [{"charges": "0/-1", "above_valence_band_eV": 0.24, "below_conduction_band_eV": 1.27}, {"charges": "-1/-2", "above_valence_band_eV": 0.92, "below_conduction_band_eV": 0.59}, {"charges": "-2/-3", "above_valence_band_eV": 1.24, "below_conduction_band_eV": 0.27}], "capture_of_a_carrier": {"charge_before": -2, "captures": "hole", "zero_phonon_line_eV": 0.92, "relaxation_energy_eV": 0.03, "mean_phonon_energy_meV": null, "huang_rhys_factor": null, "classical_barrier_to_nonradiative_capture_eV": null, "emission_peak_if_radiative_eV": 0.9, "emission_width_at_300_K_eV": 0.09}}}}, "agreement": "The functionals r²SCAN+rVV10, HSE06 and DD-RSH-CAM agree that this defect can turn negative (an acceptor level), and that it is stable at a charge of 0, −1, −2 and −3. A level counts here however deep it is, and needn't dope the crystal. Of the levels that can be compared, (0/−1) differs most: r²SCAN+rVV10, HSE06 and DD-RSH-CAM put it 20%, 14% and 16% of the way up their gaps, and differ by 6% of the gap. These results aren't independent: the hybrids start from r²SCAN+rVV10's structures and spins, or from each other's, and try no other charge, and r²SCAN+rVV10 takes HSE06's band edges.", "formation_energy_from_the_elements_in_mid_gap": {"about": "The guest comes from its element at 0 K, and any atom that it replaces returns to its own, so no compound limits their chemical potentials. The Fermi level is in the middle of HSE06's gap, and each method has its own lowest charge there. The elements have r²SCAN's structures and magnetic orders in each method, but for weak moments and moves worth under 0.05 eV, and any change that r²SCAN found in a larger supercell is added in each. Unless it's noted otherwise, the r²SCAN and rev-vdW-DF2 values are VASP's, shifted by our DFT code's difference from it on single points in r²SCAN. The HSE06 value comes from the same code and supercells as its levels, with no dispersion forces. The rev-vdW-DF2 value comes from single points in VASP on r²SCAN's structures and spins, at each charge within 0.5 eV of the lowest in r²SCAN. HSE06's and rev-vdW-DF2's formation energies haven't been checked against measurements. HSE06's value rests on elemental W, and a hybrid is poorly suited to a metal with partly filled d bands.", "r²SCAN+rVV10": {"program": "VASP, shifted towards our DFT code", "charge": -1, "energy_eV": 1.11}, "HSE06": {"program": "our DFT code", "charge": -1, "energy_eV": 1.61, "by_charge_with_fermi_level_at_valence_band_top_eV": {"0": 2.16, "−1": 2.37, "−2": 3.28, "−3": 4.49}}, "rev-vdW-DF2": {"program": "VASP, shifted towards our DFT code", "charge": -1, "energy_eV": 1.14}, "agreement": {"on_the_sign": "they agree", "spread_eV": 0.5, "spread_as_percent_of_the_mean_size": 39}}, "explaining_quantities": {"about": "These are for the first supercell, and the charges that came out stable, except those whose energy is only an estimate. Each functional relaxes from the last one's structure, and stops once it's predicted to gain under 8 meV more (16 in r²SCAN, after its first step), so distances may be a few hundredths of an Å off its own minimum, or still the last one's. One k-point can split bonds that should be equal, by as much as 6% for a soft centre in a narrow gap, and so a splitting of that size doesn't show a real distortion. A guest's move off its site may be false too. Orbitals are Kohn–Sham ones at the supercell's one k-point, which misses the band edges, and count from that functional's own valence-band top with no correction for the cell's charge, so they aren't transition levels. The nearest atoms needn't all be bonded.", "host_band_edges_on_r²SCAN+rVV10's_structure_with_the_mean_potentials_aligned": {"r²SCAN+rVV10": {"valence_band_top_eV": 0.0, "conduction_band_bottom_eV": 1.12}, "HSE06": {"valence_band_top_eV": -0.2, "conduction_band_bottom_eV": 1.3}}, "host_static_permittivity_in_r²SCAN_principal_values": [6.3, 14.6, 14.6], "r²SCAN+rVV10": {"moments_and_shares": "within VASP's atomic spheres", "nearest_atoms_of_the_replaced_atom_Å": {"Se": [2.52, 2.52, 2.53, 2.53, 2.53, 2.53]}, "by_charge": {"0": {"is_settled": false, "no_atom_moved_in_this_functional": true, "nearest_atoms_Å": {"Se": [2.68, 2.68, 2.71, 2.72, 2.72, 2.72]}, "guest_off_its_site_Å": 0.03, "largest_move_of_a_host_atom_Å": 0.23, "the_cell's_moment_μB": 0, "highest_filled_orbital": {"eV": -0.2, "percent_on_the_guest": 1}, "lowest_empty_orbital": {"eV": 0.12, "percent_on_the_guest": 3}}, "-1": {"is_settled": false, "no_atom_moved_in_this_functional": true, "nearest_atoms_Å": {"Se": [2.68, 2.68, 2.71, 2.71, 2.71, 2.71]}, "guest_off_its_site_Å": 0.01, "largest_move_of_a_host_atom_Å": 0.2, "the_cell's_moment_μB": 1, "moment_on_the_guest_μB": 0.02, "highest_filled_orbital": {"eV": 0.17, "percent_on_the_guest": 3}, "lowest_empty_orbital": {"eV": 0.51, "percent_on_the_guest": 3}}, "-2": {"is_settled": false, "no_atom_moved_in_this_functional": true, "nearest_atoms_Å": {"Se": [2.68, 2.68, 2.7, 2.7, 2.71, 2.71]}, "guest_off_its_site_Å": 0.02, "largest_move_of_a_host_atom_Å": 0.2, "the_cell's_moment_μB": 2, "moment_on_the_guest_μB": 0.04, "highest_filled_orbital": {"eV": 0.6, "percent_on_the_guest": 3}, "lowest_empty_orbital": {"eV": 0.95, "percent_on_the_guest": 3}}, "-3": {"no_atom_moved_in_this_functional": true, "nearest_atoms_Å": {"Se": [2.68, 2.68, 2.69, 2.69, 2.69, 2.7]}, "guest_off_its_site_Å": 0.01, "largest_move_of_a_host_atom_Å": 0.19, "the_cell's_moment_μB": 1, "moment_on_the_guest_μB": 0.02, "highest_filled_orbital": {"eV": 0.95, "percent_on_the_guest": 3}, "lowest_empty_orbital": {"eV": 1.18, "percent_on_the_guest": 3}}}}, "HSE06": {"moments_and_shares": "Hirshfeld's and Voronoi's, in our DFT code", "nearest_atoms_of_the_replaced_atom_Å": {"Se": [2.52, 2.52, 2.52, 2.52, 2.52, 2.52]}, "by_charge": {"0": {"nearest_atoms_Å": {"Se": [2.68, 2.68, 2.71, 2.71, 2.72, 2.72]}, "guest_off_its_site_Å": 0.03, "largest_move_of_a_host_atom_Å": 0.24, "the_cell's_moment_μB": 0, "highest_filled_orbital": {"eV": -0.26, "percent_on_the_guest": 2}, "lowest_empty_orbital": {"eV": 0.47, "percent_on_the_guest": 5}}, "-1": {"nearest_atoms_Å": {"Se": [2.69, 2.69, 2.7, 2.7, 2.71, 2.7]}, "guest_off_its_site_Å": 0.02, "largest_move_of_a_host_atom_Å": 0.21, "the_cell's_moment_μB": 1, "moment_on_the_guest_μB": 0.05, "highest_filled_orbital": {"eV": 0.09, "percent_on_the_guest": 5}, "lowest_empty_orbital": {"eV": 0.96, "percent_on_the_guest": 5}}, "-2": {"no_atom_moved_in_this_functional": true, "nearest_atoms_Å": {"Se": [2.68, 2.68, 2.7, 2.7, 2.7, 2.7]}, "guest_off_its_site_Å": 0.02, "largest_move_of_a_host_atom_Å": 0.2, "the_cell's_moment_μB": 2, "moment_on_the_guest_μB": 0.1, "highest_filled_orbital": {"eV": 0.62, "percent_on_the_guest": 5}, "lowest_empty_orbital": {"eV": 1.38, "percent_on_the_guest": 5}}, "-3": {"nearest_atoms_Å": {"Se": [2.68, 2.68, 2.69, 2.69, 2.69, 2.69]}, "guest_off_its_site_Å": 0.01, "largest_move_of_a_host_atom_Å": 0.19, "the_cell's_moment_μB": 1, "moment_on_the_guest_μB": 0.05, "highest_filled_orbital": {"eV": 1.04, "percent_on_the_guest": 5}, "lowest_empty_orbital": {"eV": 1.64, "percent_on_the_guest": 4}}}}, "DD-RSH-CAM": {"moments_and_shares": "Hirshfeld's and Voronoi's, in our DFT code", "nearest_atoms_of_the_replaced_atom_Å": {"Se": [2.52, 2.52, 2.52, 2.52, 2.52, 2.52]}, "by_charge": {"0": {"nearest_atoms_Å": {"Se": [2.69, 2.69, 2.72, 2.72, 2.72, 2.73]}, "guest_off_its_site_Å": 0.03, "largest_move_of_a_host_atom_Å": 0.24, "the_cell's_moment_μB": 0, "highest_filled_orbital": {"eV": -0.23, "percent_on_the_guest": 3}, "lowest_empty_orbital": {"eV": 0.5, "percent_on_the_guest": 5}}, "-1": {"nearest_atoms_Å": {"Se": [2.69, 2.69, 2.71, 2.71, 2.71, 2.71]}, "guest_off_its_site_Å": 0.02, "largest_move_of_a_host_atom_Å": 0.21, "the_cell's_moment_μB": 1, "moment_on_the_guest_μB": 0.05, "highest_filled_orbital": {"eV": 0.12, "percent_on_the_guest": 5}, "lowest_empty_orbital": {"eV": 0.96, "percent_on_the_guest": 5}}, "-2": {"no_atom_moved_in_this_functional": true, "nearest_atoms_Å": {"Se": [2.68, 2.68, 2.7, 2.7, 2.7, 2.7]}, "guest_off_its_site_Å": 0.02, "largest_move_of_a_host_atom_Å": 0.2, "the_cell's_moment_μB": 2, "moment_on_the_guest_μB": 0.1, "highest_filled_orbital": {"eV": 0.61, "percent_on_the_guest": 5}, "lowest_empty_orbital": {"eV": 1.37, "percent_on_the_guest": 5}}, "-3": {"nearest_atoms_Å": {"Se": [2.68, 2.69, 2.69, 2.69, 2.69, 2.69]}, "guest_off_its_site_Å": 0.01, "largest_move_of_a_host_atom_Å": 0.19, "the_cell's_moment_μB": 1, "moment_on_the_guest_μB": 0.05, "highest_filled_orbital": {"eV": 1.0, "percent_on_the_guest": 5}, "lowest_empty_orbital": {"eV": 1.61, "percent_on_the_guest": 5}}}}}, "structure": {"host": {"relaxed_in": "r²SCAN+rVV10", "relaxed_by": "our DFT code", "cell": {"a": 3.3, "c": 13.151}, "sites": [["W", "2c", "1/3", "2/3", 0.25], ["Se", "4f", "1/3", "2/3", 0.6234]], "starting_structure": "a measured one from the Crystallography Open Database"}, "defect_in_r²SCAN+rVV10": {"supercell_vectors_Å": [[9.9, 0.0, 0.0], [4.95, 8.574, 0.0], [0.0, 0.0, 13.151]], "the_16_nearest_atoms_from_the_guest_by_charge_Å": {"0, not settled": [["Se", -1.8, -1.04, -1.7], ["Se", -1.79, -1.04, 1.71], ["Se", 1.8, -1.09, -1.71], ["Se", 1.8, -1.09, 1.72], ["Se", -0.04, 2.12, -1.7], ["Se", -0.04, 2.11, 1.72], ["W", 3.37, -0.13, 0.01], ["W", 1.58, 3.0, 0.01], ["W", -3.39, -0.06, 0.01], ["W", -1.74, -2.92, 0.01], ["W", 1.72, -2.98, 0.0], ["W", -1.72, 2.99, 0.01], ["Se", 3.2, 1.85, -1.6], ["Se", 3.2, 1.85, 1.61], ["Se", -3.31, 1.89, -1.63], ["Se", -3.31, 1.89, 1.64]], "-1, not settled": [["Se", -1.79, -1.04, 1.71], ["Se", -1.8, -1.04, -1.71], ["Se", 1.81, -1.06, 1.71], ["Se", 1.81, -1.06, -1.71], ["Se", -0.02, 2.1, -1.71], ["Se", -0.02, 2.1, 1.71], ["W", 3.36, -0.07, 0.0], ["W", 1.62, 2.96, 0.0], ["W", -3.38, -0.04, 0.0], ["W", -1.73, -2.91, 0.0], ["W", -1.68, 2.98, 0.0], ["W", 1.74, -2.94, 0.0], ["Se", 3.26, 1.89, 1.62], ["Se", 3.26, 1.89, -1.62], ["Se", 0.0, -3.79, 1.64], ["Se", 0.0, -3.79, -1.64]], "-2, not settled": [["Se", -1.79, -1.03, -1.72], ["Se", -1.78, -1.03, 1.72], ["Se", 1.79, -1.05, 1.73], ["Se", 1.79, -1.05, -1.73], ["Se", -0.01, 2.09, -1.73], ["Se", -0.01, 2.09, 1.73], ["W", 3.38, -0.1, 0.0], ["W", 1.61, 2.97, 0.0], ["W", -1.73, -2.91, 0.0], ["W", -3.39, -0.05, 0.0], ["W", 1.71, -2.93, 0.0], ["W", -1.67, 2.95, 0.0], ["Se", 3.25, 1.87, -1.61], ["Se", 3.25, 1.88, 1.61], ["Se", -3.29, 1.89, 1.63], ["Se", -3.29, 1.89, -1.63]], "-3": [["Se", -1.78, -1.03, 1.72], ["Se", -1.78, -1.02, -1.73], ["Se", 0.01, 2.08, 1.72], ["Se", 1.8, -1.02, -1.73], ["Se", 1.81, -1.02, 1.72], ["Se", 0.01, 2.07, -1.73], ["W", -3.36, -0.02, -0.01], ["W", 3.37, -0.02, -0.01], ["W", -1.72, -2.9, -0.01], ["W", 1.66, 2.94, -0.01], ["W", 1.75, -2.88, -0.01], ["W", -1.63, 2.96, -0.01], ["Se", 0.02, -3.77, 1.63], ["Se", 0.02, -3.77, -1.64], ["Se", -3.27, 1.92, 1.63], ["Se", -3.27, 1.92, -1.65]]}}}, "notes": {"on all the methods": ["Charges from +2 to −4 were calculated, in a supercell of 54 atoms whose images lie 9.9 Å apart. There, at one mean-value k-point, away from Γ, VASP relaxed 53 defect structures with PBEsol, and then, with r²SCAN+rVV10, the best at each charge that the defect held. A relaxation stops, often at its first step in the second functional, once it is predicted to gain under 4 meV more in the first or 8 meV in the second (16 after its first step), and that gain is counted. One that runs out of steps may have up to 50 meV left. The size correction (after Kumagai and Oba) uses a static permittivity of 6.4 to 14.6 by axis. That correction takes the crystal as uniform, and served for the search's comparisons of sites, structures and spins in PBEsol and r²SCAN+rVV10, and for relaxation energies. For the formation energies and levels it was then replaced, in each functional and supercell, by a like correction for a Gaussian charge in a stack of dielectric slabs, one for each layer, with 0.7 Å of vacuum between them and the same overall permittivities. That includes a dipole across the nearest gap between layers, whose size was matched to the far atoms' potentials. None of the tests against measurements used the slabs. Of the structures in PBEsol, 24 began from random distortions, at charges of +1, 0, −1, −2, −3 and −4. Where PBEsol left other forms near the best there, the lowest few were relaxed in r²SCAN+rVV10 too. That stage found no clearly lower state that is counted.", "This Ca has no valence electron left to give once the defect's charge is −2, so at 0 the further holes are on the host's atoms.", "Only the nearest neighbours are listed, so longer bonds may be left out.", "Every value leaves out spin–orbit coupling, which in r²SCAN+rVV10 narrows the host's gap by 0.08 eV (7%).", "The host was relaxed with its symmetry kept. On a coarser k-mesh that both codes took, VASP's gap with the supercell's PAW files differs from our DFT code's in HSE06 by +0.019 eV (+1.3%), and in DD-RSH-CAM by +0.040 eV (+2.7%).", "DD-RSH-CAM's share of exact exchange comes from the electronic permittivity in r²SCAN, and wasn't made self-consistent. Fitted to the screening in the random-phase approximation on r²SCAN's bands, its inverse range is 1.36 Å⁻¹.", "The search can still miss a lower structure. In 91 settled defects of a random sample, twelve further random starting structures at each charge that they held lowered the least energy at some Fermi level by over 0.1 eV in 11, in r²SCAN's first supercell. The median of those falls was 0.4 eV (17% of the gap), and the largest 1.9 eV. Counting unstable charges too, 27 of 424 states fell by over 0.1 eV. This record's values include no such further random structures.", "To scale any error here, 0.1 eV is 6.7% of this crystal's gap in HSE06. The tests and other runs of ours that the methods' notes cite mostly used earlier builds of the programs."], "on r²SCAN+rVV10": ["Aligned by the mean electrostatic potential, HSE06's valence-band top lies 0.20 eV below r²SCAN+rVV10's, and its conduction-band bottom 0.18 eV above r²SCAN+rVV10's, whose gap is 1.12 eV with the supercell's settings. Unless it is said below, a deep level stays put while those edges move, so its depth changes by that edge's shift.", "With r²SCAN+rVV10, VASP also relaxed the states that are stable or nearly so in a larger supercell, of 114 atoms whose images lie 14.4 Å apart, and corrected them likewise. That changed their energies by −0.27 eV at +1, −0.23 eV at 0, −0.33 eV at −1, −0.27 eV at −2, −0.36 eV at −3 and −0.42 eV at −4. In that cell they and the perfect crystal were last relaxed with four k-points in place of one, which by itself changed their energies by up to 0.04 eV, except that a state with a trapped or a widely spread carrier kept one, and takes that change from a state without it. The results include those changes, while the structures and the relaxation that follows a capture are the first cell's. Any other charge takes the change of the nearest one that was repeated. Counting from the valence-band top, the first cell alone gave (0/−1) at 0.40 eV; (−1/−2) at 0.88 eV; (−2/−3) at 1.35 eV. A still larger cell might move (0/−1) and the formation energy by up to as much again, either way.", "No positive state was found to be stable in the gap (though the crossing (+1/0) lies only 0.20 eV inside the valence band).", "At a charge of −2, with two unpaired electrons and 70% of the atoms' spin on four W, it has 6 Se at 2.68 to 2.71 Å, where W had 6 Se at 2.53 Å. At a charge of −1, with one unpaired electron and 71% of the atoms' spin on three W, it has 6 Se at 2.68 to 2.71 Å, where W had 6 Se at 2.53 Å. At a charge of −3, with one unpaired electron and 72% of the atoms' spin on four W, it has 6 Se at 2.69 Å, where W had 6 Se at 2.53 Å. At a charge of 0, it has 6 Se at 2.68 to 2.72 Å, where W had 6 Se at 2.53 Å.", "At a charge of −2 the defect can capture a hole from the valence-band top, which frees 0.94 eV. The atoms then move, by 1.1 amu^½ Å in mass-weighted distance, and give 0.04 eV to phonons, so the emission peaks at 0.90 eV. They relax too little within the cell for the phonons' energy to be told from noise, but by a classical estimate the band is 0.11 eV wide at half its height at 300 K. As it came, that energy is 18 meV, for a Huang–Rhys factor of 2.3, which is only for information. The two states' parabolas cross 5.1 eV up, which is the classical barrier to capture without light. Any error in HSE06's gap passes into these energies. With so little relaxation the barrier can't be told from noise either. In our tests of an earlier version of this method in GaN, emission peaks were 0.15 to 0.9 eV too low, or 4 to 26% of its gap. This capture's relaxation rests on one k-point in the first supercell, and has no usable check on more. ", "Each layer's mean position in its plane was held, since in a supercell one defect can make whole layers slide, as it couldn't in a large crystal. The spin isn't settled, since in the first supercell, with two unpaired electrons the charge of 0 lies only about 0.05 eV higher than with none; and with three unpaired electrons the charge of −1 lies only about 0.08 eV higher than with one; and with no unpaired electrons the charge of −2 lies only about 0.05 eV higher than with two. That near the conduction-band bottom, and at so high a charge, (−2/−3) may not lie in the gap at all, given the error of the correction for the cell's size.", "At a charge of +1, where it isn't stable, the last carriers may be the band's own, which only so small a cell holds near the defect. The size correction reaches 1.8 eV in the first supercell, so the energy at a charge of −4 is less sure.", "The chemical potentials rest on energies at 0 K in r²SCAN+rVV10, by our DFT code, of the elements, the host and any competing phases, each relaxed within its symmetry and searched for lower magnetic states in small cells. Those phases were picked from lists of known and predicted crystals by earlier calculations and learned potentials' estimates, so one may have been missed. Unmeasured cells that seem to be only the host with a little of the guest weren't counted."], "on HSE06": ["Our DFT code then relaxed the perfect cell and nine of the defect's structures in HSE06, on the same lattice but without dispersion forces. The perfect cell's atoms moved by up to 0.01 Å, which gained 0.03 eV, and the defect's structures were given the same moves beforehand. The valence-band top and the gap of 1.51 eV are HSE06's by our DFT code for the crystal's own cell, whose atoms were relaxed likewise, but on a k-mesh and with its symmetry kept. That widened the gap by 0.01 eV.", "At each structure's end our DFT code searched for a lower electronic state, with the net spin free. The atoms were held in that search, so it can miss a state that is lower only once they have moved. For the states that count it found none more than 0.03 eV lower.", "With r²SCAN+rVV10, VASP also relaxed the states that are stable or nearly so in a larger supercell, of 114 atoms whose images lie 14.4 Å apart, and corrected them likewise. That changed their energies by −0.27 eV at +1, −0.23 eV at 0, −0.33 eV at −1, −0.27 eV at −2, −0.36 eV at −3 and −0.42 eV at −4. In that cell they and the perfect crystal were last relaxed with four k-points in place of one, which by itself changed their energies by up to 0.04 eV, except that a state with a trapped or a widely spread carrier kept one, and takes that change from a state without it. HSE06 wasn't run in that cell, and its energies at those charges are given the same changes. A still larger cell might move a level by up to as much again, either way. Any other charge takes the change of the nearest one that was repeated.", "As the Fermi level rises through the gap, the defect's charge goes from 0 to −1, then −2, then −3. (0/−1) lies 0.21 eV above the valence-band top and 1.31 eV below the conduction-band bottom. (−1/−2) lies 0.91 eV above the valence-band top and 0.60 eV below the conduction-band bottom. (−2/−3) lies 1.22 eV above the valence-band top and 0.30 eV below the conduction-band bottom. No positive state was found to be stable in the gap (though the crossing (+1/0) lies only 0.09 eV inside the valence band).", "Counting from the valence-band top, the study from r²SCAN+rVV10's energies, in HSE06's gap of 1.50 eV on r²SCAN's structure, has (0/−1) at 0.30 eV; (−1/−2) at 0.94 eV; (−2/−3) at 1.25 eV.", "At a charge of −2, with two unpaired electrons and 59% of the atoms' spin on four W, it has 6 Se at 2.69 Å, where W had 6 Se at 2.52 Å. At a charge of −1, with one unpaired electron and 84% of the atoms' spin on six W, it has 6 Se at 2.70 Å, where W had 6 Se at 2.52 Å. At a charge of −3, with one unpaired electron and 58% of the atoms' spin on three W, it has 6 Se at 2.69 Å, where W had 6 Se at 2.52 Å. At a charge of 0, it has 6 Se at 2.68 to 2.72 Å, where W had 6 Se at 2.52 Å.", "The defect's own relaxation in HSE06 gained 0.01 eV at +1, 0.01 eV at 0, 0.01 eV at −1, 0.00 eV at −2, 0.01 eV at −3 and 0.01 eV at −4.", "At a charge of −2 the defect can capture a hole from the valence-band top, which frees 0.91 eV. The atoms then move, by 1.0 amu^½ Å in mass-weighted distance, and give 0.03 eV to phonons, so the emission peaks at 0.88 eV. They relax too little within the cell for the phonons' energy to be told from noise, but by a classical estimate the band is 0.09 eV wide at half its height at 300 K. As it came, that energy is 21 meV, for a Huang–Rhys factor of 1.3, which is only for information. The two states' parabolas cross 7.1 eV up, which is the classical barrier to capture without light. Any error in HSE06's gap passes into these energies. With so little relaxation the barrier can't be told from noise either. This hybrid's light, as it's calculated here, wasn't checked against measurement. This capture's relaxation rests on one k-point in the first supercell, and has no usable check on more. ", "Each layer's mean position in its plane was held, since in a supercell one defect can make whole layers slide, as it couldn't in a large crystal. That near the conduction-band bottom, and at so high a charge, (−2/−3) may not lie in the gap at all, given the error of the correction for the cell's size."], "on DD-RSH-CAM": ["Our DFT code then relaxed the perfect cell and nine of the defect's structures in DD-RSH-CAM, on the same lattice but without dispersion forces. The perfect cell's atoms moved by up to 0.01 Å, which gained 0.02 eV, and the defect's structures were given the same moves beforehand. The valence-band top and the gap of 1.51 eV are DD-RSH-CAM's by our DFT code for the crystal's own cell, whose atoms were relaxed likewise, but on a k-mesh and with its symmetry kept. That widened the gap by 0.01 eV. DD-RSH-CAM's share of exact exchange falls from 100% at short range to 8% at long range, which is the inverse of the crystal's electronic permittivity, and is half way between at 0.4 Å. Where a band edge is made of d levels whose shell isn't full, DD-RSH-CAM's gap can be far too wide: by 1 to 3 eV in the monoxides from MnO to NiO (Liu et al., 2020, J. Phys.: Condens. Matter 32, 015502). In our tests it is 0.7 eV too wide in TiO₂, whose shell is empty, and in LiCoO₂, whose cobalt has no moment, it is 6.5 eV where HSE06 gives 4.2.", "At each structure's end our DFT code searched for a lower electronic state, with the net spin free. The atoms were held in that search, so it can miss a state that is lower only once they have moved. For the states that count it found none more than 0.03 eV lower.", "With r²SCAN+rVV10, VASP also relaxed the states that are stable or nearly so in a larger supercell, of 114 atoms whose images lie 14.4 Å apart, and corrected them likewise. That changed their energies by −0.27 eV at +1, −0.23 eV at 0, −0.33 eV at −1, −0.27 eV at −2, −0.36 eV at −3 and −0.42 eV at −4. In that cell they and the perfect crystal were last relaxed with four k-points in place of one, which by itself changed their energies by up to 0.04 eV, except that a state with a trapped or a widely spread carrier kept one, and takes that change from a state without it. DD-RSH-CAM wasn't run in that cell, and its energies at those charges are given the same changes. A still larger cell might move a level by up to as much again, either way. Any other charge takes the change of the nearest one that was repeated.", "As the Fermi level rises through the gap, the defect's charge goes from 0 to −1, then −2, then −3. (0/−1) lies 0.24 eV above the valence-band top and 1.27 eV below the conduction-band bottom. (−1/−2) lies 0.92 eV above the valence-band top and 0.59 eV below the conduction-band bottom. (−2/−3) lies 1.24 eV above the valence-band top and 0.27 eV below the conduction-band bottom. No positive state was found to be stable in the gap (though the crossing (+1/0) lies only 0.05 eV inside the valence band).", "Counting from the valence-band top, the study from r²SCAN+rVV10's energies, in HSE06's gap of 1.5 eV, has (0/−1) at 0.30 eV; (−1/−2) at 0.94 eV; (−2/−3) at 1.25 eV. That puts (0/−1) 1.20 eV, (−1/−2) 0.56 eV and (−2/−3) 0.25 eV below HSE06's conduction-band bottom.", "At a charge of −2, with two unpaired electrons and 59% of the atoms' spin on four W, it has 6 Se at 2.69 Å, where W had 6 Se at 2.52 Å. At a charge of −1, with one unpaired electron and 84% of the atoms' spin on six W, it has 6 Se at 2.70 Å, where W had 6 Se at 2.52 Å. At a charge of −3, with one unpaired electron and 55% of the atoms' spin on three W, it has 6 Se at 2.69 Å, where W had 6 Se at 2.52 Å. At a charge of 0, it has 6 Se at 2.69 to 2.73 Å, where W had 6 Se at 2.52 Å.", "The defect's own relaxation in DD-RSH-CAM gained 0.01 eV at +1, 0.01 eV at 0, 0.01 eV at −1, 0.00 eV at −2, 0.01 eV at −3 and 0.01 eV at −4.", "At a charge of −2 the defect can capture a hole from the valence-band top, which frees 0.92 eV. The atoms then move, by 1.0 amu^½ Å in mass-weighted distance, and give 0.03 eV to phonons, so the emission peaks at 0.90 eV. They relax too little within the cell for the phonons' energy to be told from noise, but by a classical estimate the band is 0.09 eV wide at half its height at 300 K. As it came, that energy is 20 meV, for a Huang–Rhys factor of 1.3, which is only for information. The two states' parabolas cross 7.6 eV up, which is the classical barrier to capture without light. Any error in DD-RSH-CAM's gap passes into these energies. With so little relaxation the barrier can't be told from noise either. This hybrid's light, as it's calculated here, wasn't checked against measurement. This capture's relaxation rests on one k-point in the first supercell, and has no usable check on more. ", "Each layer's mean position in its plane was held, since in a supercell one defect can make whole layers slide, as it couldn't in a large crystal. That near the conduction-band bottom, and at so high a charge, (−2/−3) may not lie in the gap at all, given the error of the correction for the cell's size."]}, "run_times": ["HSE06 single point, with a search for lower states, in our DFT code (54 atoms): 301 s on 8 vCPUs (AMD EPYC).", "HSE06 relaxation, with a search for lower states, in our DFT code, 10 runs (54 atoms): 198 to 3,049 s each on 8 vCPUs (AMD EPYC, Intel Xeon).", "HSE06 band edges of the host in our DFT code (6 atoms): 7 s on 16 vCPUs (AMD EPYC).", "HSE06 relaxation of the host's own cell in our DFT code (6 atoms): 26 s on 8 vCPUs (Intel Xeon).", "HSE06 band edges of the host in our DFT code (6 atoms): 41 s on 8 vCPUs (Intel Xeon).", "DD-RSH-CAM single point, with a search for lower states, in our DFT code (54 atoms): 548 s on 8 vCPUs (AMD EPYC).", "DD-RSH-CAM relaxation, with a search for lower states, in our DFT code, 10 runs (54 atoms): 205 to 3,946 s each on 8 vCPUs (AMD EPYC, Intel Xeon).", "DD-RSH-CAM band edges of the host in our DFT code (6 atoms): 7 s on 16 vCPUs (AMD EPYC).", "DD-RSH-CAM relaxation of the host's own cell in our DFT code (6 atoms): 17 s on 8 vCPUs (Intel Xeon).", "DD-RSH-CAM band edges of the host in our DFT code (6 atoms): 17 s on 8 vCPUs (AMD EPYC).", "HSE06 single point, with a search for lower states, in our DFT code (54 atoms): 18 s on one H200.", "DD-RSH-CAM single point, with a search for lower states, in our DFT code (54 atoms): 26 s on one H200.", "HSE06 single point of a reference in our DFT code, 2 runs (1 atoms): 14 to 21 s each on 8 vCPUs (AMD EPYC, Intel Xeon).", "r²SCAN+rVV10 single point, with a search for lower states, in our DFT code, 5 runs (54 atoms): 148 to 449 s each on 8 vCPUs (AMD EPYC, Intel Xeon).", "r²SCAN+rVV10 single point of a reference in our DFT code, 2 runs (1 atoms): 3 to 4 s each on 8 vCPUs (AMD EPYC).", "G₀W₀ of the host in our DFT code (6 atoms): 12 s on 16 vCPUs (AMD EPYC).", "G₀W₀ of a doped supercell in our DFT code (54 atoms): 118 s on 16 vCPUs (AMD EPYC)."]}